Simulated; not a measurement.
{"material": "amorphous Sn₇₀Mg₃₀ oxide", "family": "amorphous oxide semiconductors", "design": {"base": "Sn", "second": "Mg", "second_percent": 30, "third": null, "third_percent": 0, "fourth": null, "fourth_percent": 0}, "nominal_atomic_percent": {"Mg": 11.11, "O": 62.96, "Sn": 25.93}, "method": "One cell of this glass, which learned potentials quenched from the melt and DFT then relaxed. One cell's values scatter about the glass's. Springs kept the hot anions from pairing. So fast a quench leaves more disorder than a real glass has, and the composition may really crystallise or unmix. VASP then calculated the cells in r²SCAN+rVV10 at one k-point, without spin. A cell counts as relaxed if no force is over 0.15 eV/Å. A learned potential proposes how the ions follow a strain or a field, and directions in which it slides are pinned. That can leave one cell's modulus a fifth too high. The moduli are Voigt's averages, an upper bound. Neighbours are counted within 1.32 times the cation's usual distance to its three nearest anions, and their means are over the cations. The mean bond length averages each kind of bond's median. The formation energy is from the elements' crystals and molecules, whose runs had their own cutoff and k-meshes, with no correction. The electrons' responses are plain r²SCAN's. ε∞ is from our DFT code, by perturbation theory on a 3×3×3 mesh, with the cells as VASP had relaxed them. The ions' part of κ is VASP's, with Born charges from a finite field at one k-point. The spectrum is VASP's, of independent electrons on a 3×3×3 mesh, with the empty bands raised by HSE06's shift. Tauc's line is fitted where α is 30,000 to 200,000 per cm, and no gap is given where it ends well below the cells' lowest transitions. The index is at 633 nm, from our DFT code's ε∞, with that spectrum's dispersion.", "check_against_measurements": {"summary": "Against measurements on dense films and bulk glasses of oxides and oxynitrides, this method's mean error, and its root-mean-square error in a change, were: density 1% low and 5% (45 cases); Young's modulus 18% low and 21% (29 cases); index 1% high and 3% (34 cases); dielectric constant κ 3% low and 37% (76 cases); Tauc gap 13% low and 23% (31 cases, and 1 with no value). Over amorphous materials of all sorts, they were 1% high and 2% for 50 bond lengths, and 1% high and 13% for 53 coordination numbers. No formation energy or thermal conductivity was compared. Those cases had ε∞ from VASP's finite field at one k-point, so the index and κ with our DFT code's ε∞ haven't been compared with measurements.", "properties": {"density": {"bar": "met", "least_change_taken_as_resolved": "12%"}, "Young's modulus": {"bar": "missed, with an error in a change of 21% (23% among films), against a bar of 11% and 64% for predicting no change", "least_change_taken_as_resolved": "26%"}, "refractive index": {"bar": "missed, with an error in a change of 4.1% among films, against a bar of 3.5% and 19% for predicting no change", "least_change_taken_as_resolved": "7%"}, "dielectric constant κ": {"bar": "missed, with an error in a change of 37% (45% among films), against a bar of 15% and 90% for predicting no change", "least_change_taken_as_resolved": "57%"}, "mean bond length": {"bar": "missed, with an error in a change of 2.7% among films, against a bar of 2% and 22% for predicting no change", "least_change_taken_as_resolved": "4%"}, "mean coordination number": {"bar": "missed, with an error in a change of 13% (15% among films), against a bar of 10% and 69% for predicting no change", "least_change_taken_as_resolved": "17%"}}}, "atoms_in_the_cell": {"Mg": 11, "O": 63, "Sn": 26}, "density_g_per_cm3": 5.853, "youngs_modulus_gpa": 131.104, "mean_coordination": 5.649, "mean_bond_length_angstrom": 2.066, "formation_energy_ev_per_atom": -2.007, "static_dielectric_constant": 13.626, "refractive_index": 2.053, "bulk_modulus_gpa": 106.555, "shear_modulus_gpa": 50.622, "electronic_dielectric_constant": 4.02, "hse06_gap_between_levels_at_gamma_ev": 2.552, "failures": [], "structure_from_the_learned_potential": {"cubic_cell_side_angstrom": 10.764, "positions_angstrom": {"Mg": [[2.786, 9.087, 5.102], [3.898, 3.852, 1.904], [0.893, 5.309, 7.716], [0.24, 1.635, 4.922], [4.565, 1.138, 10.5], [9.009, 6.432, 7.011], [8.273, 7.744, 3.706], [4.498, 8.933, 0.626], [3.381, 6.485, 6.702], [6.18, 10.094, 2.78], [10.616, 10.448, 10.117]], "O": [[0.422, 6.837, 0.555], [4.263, 8.106, 9.613], [6.723, 8.262, 10.678], [6.169, 1.235, 3.618], [3.101, 4.541, 0.161], [3.591, 1.637, 6.63], [8.041, 10.129, 2.024], [3.124, 2.589, 9.04], [6.732, 6.8, 4.453], [1.746, 6.155, 5.438], [2.341, 4.208, 6.766], [9.211, 1.723, 2.874], [6.565, 1.444, 10.109], [8.034, 6.355, 8.789], [0.757, 1.716, 6.852], [8.495, 4.36, 0.884], [0.321, 3.589, 1.114], [10.649, 5.572, 3.231], [8.837, 9.517, 9.733], [4.157, 7.479, 4.937], [2.949, 8.517, 7.109], [2.323, 6.358, 8.594], [5.428, 5.3, 2.582], [3.227, 2.072, 1.076], [0.955, 0.543, 3.47], [1.022, 1.304, 9.89], [8.301, 6.753, 1.977], [0.422, 3.839, 9.004], [2.043, 7.976, 3.245], [2.875, 5.094, 3.045], [4.551, 4.318, 5.451], [7.126, 9.345, 4.323], [7.831, 3.856, 3.986], [10.697, 7.084, 7.729], [5.78, 5.526, 10.432], [3.421, 2.396, 3.837], [6.458, 10.153, 8.561], [1.458, 9.027, 10.064], [8.214, 3.25, 8.568], [3.773, 10.473, 3.938], [0.143, 9.952, 1.235], [5.4, 8.02, 2.25], [7.215, 5.104, 6.517], [3.273, 7.175, 0.99], [0.675, 3.427, 4.415], [6.57, 1.567, 6.153], [0.594, 10.114, 8.015], [9.312, 2.609, 5.621], [8.469, 8.58, 6.93], [5.759, 3.065, 8.262], [4.645, 5.385, 8.089], [9.402, 0.158, 4.868], [0.694, 8.999, 5.598], [2.925, 9.906, 1.395], [5.883, 7.798, 7.415], [9.368, 6.543, 5.09], [5.533, 10.567, 0.948], [10.074, 4.661, 6.777], [9.014, 0.863, 7.669], [10.021, 8.469, 3.312], [3.649, 0.041, 9.01], [4.896, 9.986, 6.137], [9.145, 1.044, 10.757]], "Sn": [[2.451, 4.189, 4.74], [9.881, 9.951, 6.622], [7.892, 1.707, 4.542], [9.729, 4.5, 4.781], [4.748, 1.071, 5.098], [1.706, 3.15, 10.436], [1.367, 8.179, 8.349], [6.534, 6.617, 1.19], [6.737, 4.857, 8.468], [3.84, 6.853, 2.97], [1.492, 8.436, 1.2], [2.703, 0.756, 2.555], [9.976, 2.819, 7.68], [0.428, 7.305, 4.445], [4.023, 3.483, 7.457], [9.939, 5.656, 1.391], [3.804, 6.153, 9.943], [9.895, 10.404, 2.84], [9.335, 2.608, 1.061], [5.984, 8.336, 5.493], [2.066, 0.977, 8.187], [7.547, 8.321, 8.773], [4.602, 9.334, 8.08], [7.109, 1.478, 8.18], [7.45, 10.497, 0.135], [6.306, 4.936, 4.709]]}}, "structure_relaxed_by_dft": {"cubic_cell_side_angstrom": 10.736, "positions_angstrom": {"Mg": [[2.762, 9.066, 5.079], [3.888, 3.855, 1.902], [0.893, 5.295, 7.694], [0.246, 1.625, 4.91], [4.551, 1.154, 10.482], [8.973, 6.398, 6.985], [8.253, 7.729, 3.687], [4.478, 8.906, 0.625], [3.385, 6.49, 6.678], [6.148, 10.061, 2.772], [10.591, 10.416, 10.077]], "O": [[0.426, 6.827, 0.538], [4.247, 8.087, 9.584], [6.699, 8.229, 10.644], [6.151, 1.235, 3.602], [3.073, 4.542, 0.17], [3.574, 1.622, 6.617], [8.011, 10.08, 2.015], [3.112, 2.589, 9.023], [6.721, 6.784, 4.442], [1.746, 6.143, 5.436], [2.322, 4.185, 6.749], [9.172, 1.723, 2.848], [6.557, 1.444, 10.103], [8.019, 6.326, 8.771], [0.757, 1.705, 6.833], [8.445, 4.36, 0.848], [0.288, 3.577, 1.107], [10.628, 5.557, 3.208], [8.829, 9.465, 9.706], [4.16, 7.46, 4.935], [2.935, 8.523, 7.081], [2.322, 6.347, 8.552], [5.419, 5.277, 2.576], [3.211, 2.077, 1.08], [0.957, 0.536, 3.469], [1.02, 1.297, 9.867], [8.297, 6.734, 1.965], [0.418, 3.832, 8.987], [2.044, 7.962, 3.247], [2.867, 5.089, 3.04], [4.545, 4.289, 5.443], [7.12, 9.341, 4.317], [7.81, 3.843, 3.96], [10.647, 7.064, 7.717], [5.765, 5.496, 10.406], [3.417, 2.389, 3.835], [6.449, 10.13, 8.544], [1.457, 9.007, 10.039], [8.196, 3.242, 8.558], [3.773, 10.441, 3.933], [0.15, 9.947, 1.226], [5.396, 8.005, 2.25], [7.196, 5.081, 6.508], [3.273, 7.158, 0.988], [0.675, 3.412, 4.387], [6.559, 1.575, 6.139], [0.584, 10.09, 7.997], [9.291, 2.602, 5.6], [8.424, 8.547, 6.897], [5.737, 3.042, 8.249], [4.634, 5.37, 8.064], [9.374, 0.159, 4.854], [0.684, 8.985, 5.591], [2.922, 9.883, 1.395], [5.866, 7.766, 7.412], [9.337, 6.527, 5.069], [5.507, 10.536, 0.945], [10.058, 4.649, 6.749], [8.983, 0.851, 7.648], [10.001, 8.45, 3.293], [3.649, 0.048, 8.997], [4.908, 9.971, 6.129], [9.122, 1.024, 10.71]], "Sn": [[2.445, 4.174, 4.727], [9.84, 9.924, 6.605], [7.872, 1.699, 4.525], [9.706, 4.487, 4.754], [4.743, 1.071, 5.091], [1.696, 3.139, 10.419], [1.358, 8.158, 8.323], [6.522, 6.59, 1.191], [6.717, 4.834, 8.46], [3.836, 6.841, 2.969], [1.483, 8.422, 1.205], [2.699, 0.753, 2.553], [9.951, 2.812, 7.656], [0.424, 7.29, 4.438], [4.009, 3.473, 7.438], [9.926, 5.625, 1.366], [3.794, 6.137, 9.912], [9.86, 10.382, 2.826], [9.267, 2.602, 1.028], [5.995, 8.32, 5.495], [2.066, 0.968, 8.168], [7.529, 8.284, 8.751], [4.592, 9.315, 8.058], [7.092, 1.47, 8.171], [7.424, 10.449, 0.133], [6.293, 4.92, 4.697]]}}, "run_times": ["r²SCAN response to a field in our DFT code, 4 runs (100 atoms): 26 to 29 s each on one H100."]}